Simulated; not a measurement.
{"material": "amorphous Si at 2.262 g/cm³", "nominal_atomic_percent": {"Si": 100.0}, "how_its_cells_were_made": "Learned potentials (NEPs) cooled 6 melts of about 100 atoms (starting temperature 1800 to 2300 K) at 1.6 to 130 K/ps, at the stated density. Of several coolings of each, the amorphous one of lowest energy was annealed by the learned potential PET-MAD. The amorphous ones were 6 from NEP89. VASP, in r²SCAN+rVV10 without spin, then relaxed each glass's atoms at 0 K. Springs hindered gas molecules from forming while it was hot. The density is an input. So fast a quench leaves far more dangling bonds than a real film has, and the composition may really crystallise or unmix.", "cell": "Number 2 of 6. One cell's values scatter about the glass's.", "atoms_in_the_cell": {"Si": 100}, "structure": {"method": "A learned potential's quench, last relaxed in r²SCAN+rVV10 by our DFT code.", "cubic_cell_side_angstrom": 12.728, "positions_angstrom": {"Si": [[2.48, 5.44, 12.43], [1.67, 5.8, 8.17], [12.46, 1.12, 0.03], [9.37, 6.67, 0.51], [3.87, 4.05, 11.14], [2.93, 3.22, 3.11], [0.7, 12.6, 1.81], [4.76, 11.55, 2.72], [0.62, 7.1, 9.81], [11.93, 3.57, 5.61], [11.85, 3.6, 9.27], [5.2, 0.42, 5.54], [4.07, 10.41, 0.85], [8.34, 10.56, 9.57], [1.15, 2.32, 9.29], [7.18, 0.05, 0.3], [2.1, 5.15, 2.02], [8.97, 1.68, 4.04], [1.09, 10.24, 11.21], [11.31, 8.17, 9.33], [8.19, 10.49, 0.66], [6.03, 7.08, 11.61], [7.27, 7.03, 5.96], [11.74, 7.09, 0.97], [0.3, 6.14, 11.86], [10.42, 0.54, 11.53], [11.49, 4.42, 11.46], [9.73, 10.95, 11.53], [3.5, 6.96, 7.16], [11.81, 5.43, 4.17], [4.58, 2.55, 1.56], [0.2, 1.28, 5.44], [11.69, 10.52, 6.77], [5.8, 6.62, 7.77], [0.95, 9.26, 6.25], [9.43, 5.45, 11.28], [5.57, 0.48, 11.36], [5.96, 4.78, 12.03], [9.69, 8.39, 3.79], [9.48, 9.93, 7.46], [8.57, 4.94, 1.92], [10.29, 0.67, 9.14], [3.28, 12.32, 4.36], [9.66, 3.1, 5.89], [11.87, 8.66, 2.89], [2.8, 9.02, 7.88], [9.35, 12.13, 4.4], [3.8, 8.15, 1.4], [7.9, 3.68, 11.36], [2.84, 3.96, 8.98], [6.08, 11.06, 6.0], [6.64, 1.68, 4.1], [1.69, 1.25, 11.36], [12.03, 11.96, 8.54], [3.68, 7.42, 11.89], [2.16, 10.19, 4.43], [4.6, 10.52, 7.77], [1.75, 1.2, 3.58], [9.34, 8.07, 6.12], [5.92, 0.73, 2.12], [6.02, 9.9, 9.64], [1.06, 0.6, 7.67], [8.41, 10.31, 3.09], [2.36, 8.57, 10.23], [6.45, 1.17, 9.25], [5.88, 7.13, 2.02], [10.65, 6.77, 7.54], [9.47, 5.97, 3.82], [6.16, 10.04, 3.92], [4.74, 1.27, 7.64], [3.85, 6.66, 4.88], [9.23, 6.95, 9.5], [0.14, 10.83, 3.28], [4.65, 11.04, 11.32], [8.71, 1.77, 12.62], [5.87, 7.71, 4.24], [6.14, 4.74, 1.74], [8.28, 11.65, 6.45], [12.32, 5.0, 7.46], [6.84, 7.65, 9.53], [12.5, 5.04, 1.99], [4.07, 4.27, 4.95], [0.41, 7.49, 4.49], [11.62, 11.97, 4.92], [9.52, 2.78, 1.86], [2.54, 11.92, 10.51], [9.84, 2.75, 8.26], [3.17, 12.4, 8.24], [6.21, 3.96, 4.08], [11.68, 10.32, 10.29], [7.43, 8.13, 0.51], [3.82, 1.96, 12.13], [7.68, 3.18, 9.12], [11.61, 3.2, 0.81], [7.94, 4.77, 5.46], [2.4, 7.26, 3.17], [8.22, 12.6, 8.56], [6.47, 4.41, 7.52], [1.94, 11.16, 0.45], [4.32, 3.49, 7.2]]}}, "density": {"method": "It's an input.", "g_per_cm3": 2.26}, "pressure": {"method": "The static pressure at that density, in r²SCAN+rVV10 by our DFT code.", "known_error": "It was within 1.5 GPa of VASP's in 19 films. It depends on the quench, and isn't a prediction of a deposited film's stress.", "gpa": -1.3}, "thermal_conductivity": {"method": "Calculated by the harmonic theory of Allen and Feldman, in r²SCAN+rVV10 without spin, by our plane-wave PAW DFT code. That relaxed the cell's atoms again at its volume, to 0.003 eV/Å, and found its force constants by perturbation theory, at 500 eV and the k-point (¼, ¼, ¼). They were interpolated to 4×4×4 wavevectors. The long-ranged forces of the Born charges are left out in this cell, where the filled and empty levels at that k-point, which may be a defect's, lie within 0.5 eV, and the levels there are smeared by 0.05 eV. A mode's diffusivity sums its couplings to the others by the heat flux, and we gave that sum's delta function a Gaussian's standard deviation of 1.1 meV, which is four spacings of the lower half of the modes. The modes have Bose–Einstein statistics, and the structure is frozen at every temperature. Anharmonicity, the long free paths of sound waves, any electrons' heat and a film's interfaces are left out.", "known_error": "It failed its check, and can read far too low. For 17 films of silicon nitride, silicon and carbon at room temperature, it gave a median 0.7 of the measured value, and 0.4 to 1.0 for eight in ten. It told them apart no better than one constant does. Hydrogenated silicon came out at a third of the measured value, and a bulk diamond-like carbon at under a tenth. Three carbon films read 0.8 to 1.5 at room temperature, and 0.4 to 0.9 at 100 K.", "cautions": ["Some of these results are doubtful; see the notes after them."], "at_300_k_w_per_m_k": 0.819, "along_x_y_and_z_at_300_k_w_per_m_k": [0.849, 0.759, 0.85], "by_temperature_w_per_m_k": {"100 K": 0.502, "150 K": 0.656, "200 K": 0.741, "250 K": 0.789, "300 K": 0.819, "400 K": 0.852, "500 K": 0.868, "600 K": 0.877}, "notes_on_the_results": {"cautions": ["In this cell, halving or doubling the Gaussian changes the value at 300 K by 15%.", "In this cell, halving or doubling the Gaussian changes the value at 100 K by 21%."]}}, "run_times": ["r²SCAN+rVV10 relaxation, perturbation theory and Allen–Feldman sums in our DFT code (100 atoms): 1,575 s on 16 vCPUs (AMD EPYC)."]}